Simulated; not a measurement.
{"formula": "Ni5Ru", "space_group": "Pmmn", "property": "relaxed structure and formation energy", "method": {"name": "r²SCAN", "program": "dft", "known_error": "On magnetic metals in our tests, it missed measured formation enthalpies by 0.08 eV per atom and volumes by 2% on average. Its competing phases and elements may have used any of our builds. Put on one zero, their energies agreed within 0.13 meV per atom in nine of ten, but about one magnetic run in fifty ended in another state."}, "notes": ["A learned potential took the relaxation's first steps, and DFT finished it. No distortion of lower symmetry was looked for, except any that an order of spins or orbitals brings, so the crystal may be unstable against one.", "The hull is built from a list of measured and predicted phases of these elements, in the same method. Most of those were relaxed by a learned potential and then loosely by DFT, which in a few left the potential's cell as it was.", "In our tests the cohesive energies of 22 transition metals missed by 0.4 eV per atom on average, and a compound carries its elements' errors in proportion.", "The states at the Fermi level are averaged over about 0.1 eV.", "A label such as Ni1 counts that element's sites, in the structure's order.", "The formation energy is relative to ferromagnetic fcc Ni and hcp Ru.", "Our list of phases has no other structure of this formula, so none was compared.", "The calculation leaves out spin–orbit coupling, which is strong on Ru, and can change or remove the moments, and with them the order and any gap.", "r²SCAN can give a metal moments that are too large, or that the real one lacks, and can choose the wrong order."], "structure": {"origin_choice": 2, "cell": {"a": 3.563, "b": 7.527, "c": 5.033}, "sites": [["Ni", "2a", 0.25, 0.25, 0.1258], ["Ni", "4e", 0.25, 0.5834, 0.6303], ["Ni", "4e", 0.25, 0.5842, 0.1202], ["Ru", "2a", 0.25, 0.25, 0.6254]], "relaxed_in": "r²SCAN", "before_relaxation": {"source": "a calculated one from the Alexandria database", "space_group": "Pmmn", "origin_choice": 2, "cell": {"a": 3.568, "b": 7.603, "c": 5.083}, "sites": [["Ni", "2a", 0.25, 0.25, 0.1278], ["Ni", "4e", 0.25, 0.5828, 0.626], ["Ni", "4e", 0.25, 0.5843, 0.1204], ["Ru", "2a", 0.25, 0.25, 0.6282]]}}, "values": {"formation_energy_eV_per_atom": 0.06, "energy_above_hull_meV_per_atom": 60, "cohesive_energy_eV_per_atom": 4.87, "band_gap_eV": 0.0, "states_at_fermi_level_per_eV_per_atom": 0.79, "unenhanced_sommerfeld_coefficient_mJ_per_K2_per_mol_of_atoms": 1.86, "density_g_per_cm3": 9.71, "volume_Å3_per_atom": 11.25, "magnetic_order": "ferromagnetic", "kind_of_order_is_decided_in_this_method": true, "net_moment_μB_per_formula_unit": 5.67, "dimensions_of_bonding": 3, "is_polar": false, "nearest_neighbours_Å": {"Ni–Ni": 2.47, "Ni–Ru": 2.51}, "neighbours": {"Ni1": "10 Ni (8 at 2.50 and 2 at 2.52 Å) and 2 Ru at 2.51 and 2.52 Å [cuboctahedron]", "Ni2": "9 Ni at 2.47 to 2.57 Å and 3 Ru (1 at 2.51 and 2 at 2.53 Å) [cuboctahedron]", "Ni3": "10 Ni at 2.47 to 2.57 Å and 2 Ru at 2.52 Å [cuboctahedron]", "Ru": "12 Ni (3 at 2.51, 5 at 2.52 and 4 at 2.53 Å) [cuboctahedron]"}, "shortest_distances_of_other_pairs_Å": {"Ru–Ru": 3.56}, "lowest_mixture_of_other_formulas": [{"formula": "Ni", "share_of_atoms": 0.833}, {"formula": "Ru", "share_of_atoms": 0.167}], "energy_above_that_mixture_meV_per_atom": 60}, "run_times": {"relaxation_and_ground_state": ["The learned potential PET-OMat, first guess at the structure, which DFT may not use (12 atoms): 7 s on 4 vCPUs (AMD EPYC).", "r²SCAN single point, 16 runs (12 atoms): from 20 s (320 k-points, light settings) to 2.0 min (320 k-points, spin-polarised, light settings) on 4 vCPUs (Intel Xeon), summing to 18 min.", "r²SCAN single point, 30 runs (spin-polarised): from 7 s (12 atoms, 336 k-points, light settings) to 82 s (24 atoms, 330 k-points) on 16 vCPUs, summing to 16 min.", "r²SCAN relaxation, 4 runs (spin-polarised, 6 steps): from 22 s (12 atoms, 288 k-points) to 59 s (24 atoms, 144 k-points) on 16 vCPUs, summing to 2.9 min.", "r²SCAN single point, 2 runs (12 atoms, 320 k-points, spin-polarised, light settings): 6.6 to 12 min each on 4 vCPUs (Intel Xeon).", "r²SCAN single point with band energies (12 atoms, 660 k-points, bands at 292 k-points, spin-polarised): 54 s on 16 vCPUs (Intel Xeon).", "Together these used 7.8 vCPU-hours."]}}